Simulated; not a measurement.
{"formula": "Cu5Ag2", "space_group": "C2/m", "property": "vacancy", "of": {"defect": "Ag vacancy", "charge": 0}, "method": {"name": "r²SCAN supercell, relaxed in a fixed cell", "program": "dft", "known_error": "In 25 pure metals the vacancy's energy was 0.3 eV from the measured one on average and up to 1.1 eV off; no alloy or metallic compound was checked, and of magnetic compounds only two oxides, whose O vacancies were 0.3 and 0.9 eV too high."}, "notes": ["It is in a supercell of 70 atoms that repeats every 9.4 Å."], "caution": "Some of these results are doubtful; see the notes after them.", "structure": {"cell": {"a": 9.354, "b": 2.727, "c": 7.236, "beta": 93.02}, "sites": [["Cu", "2a", 0, 0, 0], ["Cu", "4i", 0.1392, 0, 0.4672], ["Cu", "4i", 0.4591, 0, 0.284], ["Ag", "4i", 0.274, 0, 0.8308]], "relaxed_in": "r²SCAN", "starting_structure": "a calculated one from the Open Quantum Materials Database"}, "values": {"formation_energy_with_its_atom_put_in_its_element_eV": 0.95, "the_same_with_no_atom_moved_eV": 1.11, "element_as": "fcc Ag (space group Fm-3m)", "change_of_net_moment_muB": 0.0}, "ground_state": {"method": "r²SCAN", "program": "dft", "energy_above_hull_meV_per_atom": 91, "magnetic_order": "none"}, "notes_on_the_results": {"notes": ["Relaxing moves the nearest atoms: 9 Cu by between 0.08 Å inwards and 0.06 Å outwards; 4 Ag by 0.04 to 0.15 Å inwards.", "A learned potential (PET-OMat) gave DFT its first guess, and found no other low minimum by pushing the atoms around this vacancy.", "The crystal lies above a mixture that has elemental Ag, so Ag's chemical potential in it may be above the element's, which would raise the energy by as much."]}, "run_times": {"this_property": ["The learned potential PET-OMat, relaxations of a supercell with a vacancy (69 atoms, 1 defect position): 24 s on 16 vCPUs (Intel Xeon).", "r²SCAN relaxation in a fixed cell, 2 runs (18 k-points, 4 steps): 43 s (70 atoms) and 47 s (69 atoms) on 16 vCPUs (AMD EPYC).", "r²SCAN single point, 5 runs: from 35 s (7 atoms, 1,440 k-points) to 4.5 min (69 atoms, 144 k-points) on 16 vCPUs, summing to 11 min.", "r²SCAN single point (7 atoms, 180 k-points): 11 s on 4 vCPUs (Intel Xeon).", "Together these used 3.5 vCPU-hours.", "Its runs, timed or not, include those on the perfect crystal, but not any shared ones behind its element's energy."]}}